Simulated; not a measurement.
{"formula": "Mg8Pt2Ag", "space_group": "C2/m", "property": "orbital make-up of the electronic states", "method": {"name": "r²SCAN, with Löwdin's projections of the states", "program": "our DFT code", "known_error": "In our tests on 61 crystals, our DFT code and VASP agreed within 0.05 eV on a centre and 1 point on a share nine times in ten, but another choice of orbitals often changes a share by 10 to 60% of itself, and typically moves a centre by 0.1 eV, or by 0.3 for an early metal's d and 0.7 for a metal's p."}, "notes": ["Our DFT code projects the states on free atoms' orbitals, made orthogonal by Löwdin's method, and our own script averages over energy, so counts and shares are approximate.", "A shell's centre is the mean energy of the middle 80% of its filled states, over all its element's atoms, and its marks are the means around their 10% and 90% points. Its count includes its share of the bonds, so a formally empty shell has one too.", "Energies are from the Fermi level, and states are counted down to −12 eV. A shell may have gaps between its marks, so its centre is a mean and needn't be a level. Weight in a distant band can pull a mark far out, and the centre too.", "Densities of states are of both spins, and are converged to about 5%, except beside narrow peaks and in dips. Those at the Fermi level are averaged over about 0.1 eV, so beside a steep edge they take in its tail.", "These states are calculated without spin–orbit coupling, which would split Pt 5d."], "caution": "Some of these results are doubtful; see the notes after them.", "structure": {"cell": {"a": 8.011, "b": 11.667, "c": 4.921, "beta": 104}, "sites": [["Mg", "4g", 0, 0.2432, 0], ["Mg", "4i", 0.3692, 0, 0.1812], ["Mg", "8j", 0.1909, 0.1299, 0.5807], ["Pt", "4h", 0, 0.3204, 0.5], ["Ag", "2a", 0, 0, 0]], "relaxed_in": "r²SCAN", "starting_structure": "a calculated one from the Alexandria database"}, "values": {"filled_shells": {"Pt 5d": {"electrons_per_atom": 9.6, "centre_eV": -3.54, "lower_mark_eV": -4.1, "upper_mark_eV": -2.7}, "Ag 4d": {"electrons_per_atom": 9.9, "centre_eV": -5.15, "lower_mark_eV": -5.4, "upper_mark_eV": -4.7}}, "states_at_the_fermi_level_per_eV_per_atom": 0.33, "mean_states_per_eV_per_atom_in_ranges_from_the_fermi_level": {"−1.5 to 0 eV": 0.33, "−0.3 to 0 eV": 0.35, "0 to 0.3 eV": 0.33, "0 to 1.5 eV": 0.34}, "shares_at_the_fermi_level_percent": {"Pt 5d": 6, "Ag 4d": 1, "the rest": 93}, "states_at_the_fermi_level_per_eV_per_atom_of_its_element": {"Pt 5d": 0.11, "Ag 4d": 0.022}}, "ground_state": {"method": "r²SCAN", "program": "our DFT code", "energy_above_hull_meV_per_atom": 89, "magnetic_order": "none"}, "notes_on_the_results": {"notes": ["Within 1.5 eV of the Fermi level the density of states, per eV and atom and averaged over about 0.1 eV, is highest (0.42) at +1.35 eV. Within 1.5 eV of the Fermi level it is lowest (0.30) at −1.35 eV.", "The rest of the states lies in shells that aren't named, such as most elements' outer s, or in no orbital, as between the atoms. At the Fermi level it is so large that the named shells are a poor description. Most metals' empty p shells aren't projected on, so their neighbours' counts and shares take in part of that weight."]}, "run_times": {"this_property": ["Our DFT code, r²SCAN single point with density of states (11 atoms, 288 k-points, 1,400-point k-mesh for the density of states): 43 s on 16 vCPUs (Intel Xeon)."]}}